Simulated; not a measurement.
{"formula": "HfO2", "space_group": "P2_1/c", "property": "point defect", "of": {"defect": "Nb on Hf's site"}, "method": {"name": "r²SCAN supercell at one k-point, searched from several starting structures in PBEsol, relaxed in VASP, given its energies by single points in our DFT code, corrected for its size, and set against HSE06's band edges, with VASP's changes of energy in a larger supercell of 144 atoms", "program": "VASP 6.6.1 for the supercells' structures, with our DFT code for their energies, our DFT code for the band edges and the permittivity, and pydefect 0.10.1 for the correction", "known_error": "Twenty donors' levels were 0.15 eV from measured ones on average, but the seven deeper than 0.1 eV were 0.4 off and the worst 1.4; formation energies were 0.5 eV off for Schottky and Frenkel pairs, nearly all in halides, and a like calculation of neutral oxygen vacancies was 0.8 eV off; those tests had no larger supercell. All those tests but the oxygen vacancies' had VASP's energies for the supercells, and not our DFT code's. The cells weren't relaxed again in our DFT code, which would usually change the energies only slightly. A capture's relaxation and emission peak are more sensitive to that."}, "notes": ["Charges from +1 to −3 were calculated, in a supercell of 72 atoms whose images lie 9.5 Å apart. There, at one mean-value k-point, away from Γ, VASP relaxed 39 defect structures with PBEsol, and then, with r²SCAN, the best at each charge that the defect held. A relaxation stops, often at its first step in the second functional, once it is predicted to gain under 4 meV more in the first or 8 meV in the second, and that gain is counted. One that runs out of steps may have up to 50 meV left. The size correction (after Kumagai and Oba) uses a static permittivity of 15 to 20 by axis.", "The remaining notes are on the crystal's structure and ground state.", "The gap in r²SCAN is typically 20 to 30% too narrow, by our tests."], "caution": "Some of these results are doubtful; see the notes after them.", "values": {"host_band_gap_eV": 5.69, "stable_charges": [1, 0, -1, -2], "transition_levels": [{"charges": "+1/0", "above_valence_band_eV": 3.81, "below_conduction_band_eV": 1.87}, {"charges": "0/-1", "above_valence_band_eV": 4.46, "below_conduction_band_eV": 1.23}, {"charges": "-1/-2", "above_valence_band_eV": 5.65, "below_conduction_band_eV": 0.03}], "formation_energy_with_fermi_level_at_valence_band_top_eV": {"+1": -3.37, "0": 0.44, "-1": 4.9, "-2": 10.55, "-3": 16.44}, "formation_energy_with_fermi_level_in_mid_gap_eV": -0.53, "growth_for_these_energies": {"favours_the_defect": "most", "chemical_potentials_from_elements_at_0_K_eV": {"Nb": -1.34, "Hf": -4.37}, "in_equilibrium_with": ["solid NbO₂ from the Materials Project"]}, "unpaired_electrons": {"+1": 0, "0": 1, "-1": 2, "-2": 1}, "capture_of_a_carrier": {"charge_before": 0, "captures": "hole", "zero_phonon_line_eV": 3.81, "relaxation_energy_eV": null, "mean_phonon_energy_meV": null, "huang_rhys_factor": null, "classical_barrier_to_nonradiative_capture_eV": null, "emission_peak_if_radiative_eV": null, "emission_width_at_300_K_eV": null}}, "structure": {"cell": {"a": 5.115, "b": 5.181, "c": 5.296, "beta": 99.48}, "sites": [["Hf", "4e", 0.2238, 0.0419, 0.2918], ["O", "4e", 0.0519, 0.7424, 0.5216], ["O", "4e", 0.4302, 0.1667, 0.6556]], "relaxed_in": "r²SCAN", "starting_structure": "a measured one from the Crystallography Open Database"}, "ground_state": {"method": "r²SCAN", "program": "our DFT code", "energy_above_hull_meV_per_atom": 0, "magnetic_order": "none"}, "notes_on_the_results": {"notes": ["Aligned by the mean electrostatic potential, HSE06's valence-band top lies 0.69 eV below r²SCAN's, and its conduction-band bottom 0.45 eV above r²SCAN's, whose gap is 4.55 eV with the supercell's settings. These values leave out spin–orbit coupling, which hardly changes the ground state's gap. Unless it is said below, a deep level stays put while those edges move, so its depth changes by that edge's shift.", "The formation energies and levels are from single points in our DFT code with r²SCAN, at the same k-point, on the structures that VASP relaxed: the perfect cell's and the defect's at charges of +1, 0, −1, −2 and −3. The elements' energies are our DFT code's too, as the chemical potentials are. The structures, the spins, the orbitals that decide which states count, the changes in the larger supercell and the relaxation that follows a capture are VASP's. So are r²SCAN's own gap and band edges above, and the energy by which the perfect crystal traps a carrier, which therefore compares only roughly with the energies here.", "With r²SCAN, VASP also relaxed the states that are stable or nearly so in a larger supercell, of 144 atoms whose images lie 12.4 Å apart, and corrected them likewise. That changed their energies by +0.01 eV at +1, 0.00 eV at 0, 0.00 eV at −1, −0.03 eV at −2 and −0.05 eV at −3. The results include those changes, while the structures, the relaxation that follows a capture and any other state's energy are the first cell's. Counting from the valence-band top, the first cell alone gave (+1/0) at 3.82 eV; (0/−1) at 4.46 eV; (−1/−2) at 5.68 eV.", "At a charge of +1, it has 7 O at 1.95 to 2.26 Å, where Hf had 7 O at 2.04 to 2.25 Å. At a charge of 0, with one unpaired electron and 90% of the atoms' spin on one Nb, it has 7 O at 2.02 to 2.27 Å, where Hf had 7 O at 2.04 to 2.25 Å. At a charge of −1, with two unpaired electrons and 88% of the atoms' spin on one Nb, it has 7 O at 2.12 to 2.29 Å, where Hf had 7 O at 2.04 to 2.25 Å. At a charge of −2, with one unpaired electron and 82% of the atoms' spin on one Nb, it has 7 O at 2.14 to 2.29 Å, where Hf had 7 O at 2.04 to 2.25 Å.", "At a charge of 0 the defect can capture a hole from the valence-band top, which frees 3.81 eV. The energy that the atoms then give to phonons is too sensitive to the small forces that were left on the initial structure, so it isn't given, and nor is what follows from it. Any error in HSE06's gap passes into these energies. The hole is taken from its band's edge, though by this method it first traps itself in this crystal, by 0.40 eV, which would lower the zero-phonon line by as much.", "Where Nb has a partly filled d or f shell, its levels are less sure, since r²SCAN misplaces such a shell. That near the conduction-band bottom, and at so high a charge, (−1/−2) may not lie in the gap at all, given the error of the correction for the cell's size.", "O₂ is taken as no richer than at 1000 K and 1 bar, and all else is at 0 K. With the Fermi level less than 3.37 eV above the valence-band top, or less than 0.79 eV below the conduction-band bottom, its energy is below zero, so it would form until it had pushed the Fermi level back.", "At a charge of −3, where it isn't stable, the last carriers may be the band's own, which only so small a cell holds near the defect. The level (−1/−2) lies inside r²SCAN's own conduction band, and would leave the gap if it moved with that edge to HSE06's. Each charge's spin was chosen in PBEsol, at a k-point that splits degenerate levels, so a higher one may be the true one. Only the nearest neighbours are listed, so longer bonds may be left out. HSE06 often makes so wide a gap too narrow, by a few tenths of an eV or, in the widest, by over 2 eV, so levels may lie further from one edge or both than is given, and one just inside the true gap may be missed. The edges' error also passes into the formation energies of charged states, and of those with a shallow or localised carrier."]}, "run_times": {"this_property": ["Our DFT code, r²SCAN single point, 7 runs: from 15 s (12 atoms, 72 k-points) to 2.1 min (72 atoms, 1 k-point, spin-polarised, charged cell) on 4 vCPUs (Intel Xeon), summing to 6.8 min.", "Our DFT code, HSE06 single point with band energies (12 atoms, 40 k-points, bands at 5 k-points): 63 s on 16 vCPUs (Intel Xeon).", "Our DFT code, r²SCAN single point with band energies (12 atoms, 126 k-points, bands at 4 k-points): 15 s on 4 vCPUs (Intel Xeon).", "Our DFT code, r²SCAN DFPT Γ-point phonons, permittivity and Born charges with their ground state (12 atoms, 72 k-points, further k-points of its own for the field's response): 29 s on 16 vCPUs (Intel Xeon).", "pydefect, finite-size charge corrections, 47 runs: 2 to 4 s each on 4 vCPUs, summing to 1.9 min.", "Its runs, timed or not, include those on the perfect crystal, and any on an element, but not those behind its hull of competing phases."]}}